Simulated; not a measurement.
{"formula": "C4H20I8N2O4Sb2", "space_group": "P2_1/c", "property": "refractive index and optical absorption", "method": {"name": "r²SCAN with spin–orbit coupling, by independent particles, with the shift that would give HSE06's gap without the coupling, and without excitons, local fields or phonons", "program": "dft", "known_error": "In our tests it missed 15 measured gaps of compounds of Tl, Pb or Bi by 0.4 eV on average, mostly too low, and eight refractive indices were 4% too high."}, "notes": ["Each transition is smeared by 0.1 eV, which limits how well an onset is placed.", "Local fields would lower the index and the absorption most for light polarised perpendicular to its chains.", "The onsets share the error of HSE06's gap. In our tests on 150 semiconductors to which it gave 1 to 4 eV, HSE06 missed the measured gap by 0.3 eV on average, and was up to about 1 eV too narrow in ionic ones.", "The remaining notes are on the crystal's structure and ground state.", "The gap in r²SCAN+rVV10 is typically 20 to 30% too narrow, by our tests.", "With spin–orbit coupling a gap in r²SCAN+rVV10 is usually too narrow, so it needn't be nearer the real one than the gap without."], "caution": "The crystal's structure or ground state is in some doubt; see the notes after the results.", "values": {"refractive_index_at_long_wavelengths": 2.29, "electronic_permittivity": 5.22, "refractive_index_at_589_nm": 2.62, "refractive_index_at_589_nm_by_polarisation": {"along b": 2.59, "along a": 2.62, "along c": 2.64}, "birefringence_at_long_wavelengths": 0.036, "birefringence_at_589_nm": 0.052, "abbe_number": null, "onset_of_direct_absorption_at_1_per_μm_eV": 2.35, "onset_above_band_gap_eV": 0.03, "onset_of_direct_absorption_at_10_per_μm_eV": 2.65, "direct_absorption_at_589_nm_per_μm": 0, "efficiency_of_an_ideal_solar_cell_0.5_μm_thick_by_direct_absorption_percent": 15.4}, "structure": {"cell": {"a": 7.239, "b": 12.885, "c": 13.917, "beta": 94.2}, "sites": [["N", "4e", 0.0275, 0.0831, 0.0682], ["H", "4e", 0.0247, 0.03, 0.8279], ["H", "4e", 0.0823, 0.1739, 0.9479], ["H", "4e", 0.107, 0.6126, 0.4306], ["H", "4e", 0.1185, 0.1248, 0.1144], ["H", "4e", 0.1725, 0.5535, 0.6063], ["H", "4e", 0.2357, 0.0677, 0.9721], ["H", "4e", 0.3702, 0.2284, 0.1843], ["H", "4e", 0.3831, 0.1172, 0.2234], ["H", "4e", 0.3805, 0.6865, 0.5], ["H", "4e", 0.4323, 0.6284, 0.4105], ["Sb", "4e", 0.2587, 0.519, 0.0894], ["C", "4e", 0.0287, 0.5273, 0.6009], ["C", "4e", 0.0912, 0.0925, 0.969], ["O", "4e", 0.3461, 0.626, 0.4612], ["O", "4e", 0.3569, 0.156, 0.1642], ["I", "4e", 0.0726, 0.6222, 0.9008], ["I", "4e", 0.1215, 0.6811, 0.2039], ["I", "4e", 0.4042, 0.1519, 0.4389], ["I", "4e", 0.4341, 0.0875, 0.7587]], "relaxed_in": "r²SCAN+rVV10", "starting_structure": "a measured one from the Crystallography Open Database"}, "ground_state": {"method": "r²SCAN+rVV10", "program": "dft", "energy_above_hull_meV_per_atom": 46, "magnetic_order": "none"}, "notes_on_the_results": {"notes": ["Every transition is moved up by 0.37 eV, which without the coupling would make the least direct gap 2.62 eV, as in HSE06. The coupling narrows r²SCAN's least direct gap by 0.31 eV, to 1.94 eV, which the shift makes 2.31 eV. It narrows r²SCAN's band gap by 0.28 eV, and the same change turns the 2.60 eV in HSE06 into 2.31 eV.", "The polarisations' onsets lie close together: their spread, from where one reaches 1 per μm to where all do, is 0.08 eV.", "Up to 9 eV, the mean ε₂, smoothed by 0.1 eV, has peaks of 5.9 at 3.2 eV, 6.8 at 4.1 eV and 4.0 at 8.0 eV.", "The mean index rises by 0.4392 from 656 to 486 nm, for an Abbe number of 3.7, which doesn't count, since the crystal absorbs at or near those wavelengths.", "Sunlight (AM1.5G) offers 8.8 mA/cm² above the band gap of 2.31 eV, of which a film 500 nm thick on a mirror, with no reflection at its front, absorbs 8.3. With only the radiative loss of a perfect absorber with that gap, a film's efficiency would be 15.4%.", "Without the coupling, by the same functional and shift, absorption would reach 1 per μm at 2.62 eV, which is 0.02 eV above its band gap of 2.60 eV; the index at 589 nm would be 2.53; a film's efficiency would be 9.8%.", "The remaining notes are on the crystal's structure and ground state.", "The ground state's band edges weren't searched for again with spin–orbit coupling, so its gap with that may be too wide."]}, "run_times": {"this_property": ["r²SCAN single point, 2 runs (80 atoms): 19 s (8 k-points) and 42 s (45 k-points) on 16 vCPUs (Intel Xeon).", "r²SCAN single point with band energies, 5 runs (80 atoms, 8 k-points): from 37 s (bands at 17 k-points) to 97 s (bands at 57 k-points) on 16 vCPUs (Intel Xeon), summing to 4.7 min.", "HSE06 single point with band energies (80 atoms, 4 k-points, bands at 7 k-points): 2.0 min on 32 vCPUs (Intel Xeon).", "r²SCAN+SOC single point with band energies (80 atoms, 8 k-points, with a search for the band edges over many further k-points): 1.9 min on 16 vCPUs (Intel Xeon).", "r²SCAN+SOC single point with independent-particle optics (80 atoms, 8 k-points, 64-point k-mesh for the optics, 996 bands): 22 min on 16 vCPUs (Intel Xeon).", "r²SCAN single point with independent-particle optics, 2 runs (80 atoms, 498 bands): 2.8 min (16 k-points, 8-point k-mesh for the optics, k·p interpolation between the k-points) and 2.9 min (8 k-points, 64-point k-mesh for the optics) on 16 vCPUs (Intel Xeon).", "Together these used 11 vCPU-hours."]}}